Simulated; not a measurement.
{"formula": "SrMgPt2Sn", "space_group": "I-4m2", "property": "electric field gradients and quadrupole couplings", "method": {"name": "r²SCAN", "program": "dft", "known_error": "These runs use's own PAW data, which differ from the ground state's."}, "notes": ["The gradients are for atoms at rest. Vzz is the tensor's principal value of largest size. A coupling is the size of eQVzz/h, for the isotope's tabulated quadrupole moment Q (Stone, IAEA, INDC(NDS)-0833, 2021).", "Spin–orbit coupling is left out, which can move the gradients at and beside Pt and Sn. In our tests it moved some heavy elements' by next to nothing, and Bi's in Bi₂Se₃ by over half.", "We haven't compared a gradient at Pt with measurement, so the known error doesn't cover it."], "caution": "Some of these results are doubtful; see the notes after them.", "structure": {"cell": {"a": 4.36, "c": 11.678}, "sites": [["Sr", "2a", 0, 0, 0], ["Mg", "2c", 0, 0.5, 0.25], ["Pt", "4e", 0, 0, 0.3867], ["Sn", "2d", 0, 0.5, 0.75]], "relaxed_in": "r²SCAN", "starting_structure": "a calculated one from the Alexandria database"}, "values": {"sites": {"Sr": {"Vzz_1e21_V_per_m2": 7.2, "asymmetry": 0.0, "isotope": "87Sr", "quadrupole_coupling_size_MHz": 53.1, "highest_NQR_line_MHz": 8.85}, "Mg": {"Vzz_1e21_V_per_m2": 0.5, "asymmetry": 0.0, "isotope": "25Mg", "quadrupole_coupling_size_MHz": 2.41, "highest_NQR_line_MHz": 0.723}, "Pt": {"Vzz_1e21_V_per_m2": -20.6, "asymmetry": 0.98}, "Sn": {"Vzz_1e21_V_per_m2": null}}}, "ground_state": {"method": "r²SCAN", "program": "dft", "energy_above_hull_meV_per_atom": 48, "magnetic_order": "none"}, "notes_on_the_results": {"notes": ["In 10²¹ V/m², Vzz comes out as +0.04 (asymmetry 0.00) at Sn. That isn't given as a value, since it changes much with the k-points.", "By Löwdin's projections in the DFT code, Pt's d orbitals hold 9.20 electrons, and dxy + dx²−y² − (dxz + dyz)/2 − dz² is +0.08, with z along the axis of Vzz. These counts move charge from anions to cations, so they compare only between sites with like neighbours, and to about 0.03 electron. A positive imbalance makes Vzz more positive, but uneven p orbitals, which aren't counted, often outweigh it.", "The gradient at Pt is what is left of large parts that cancel.", "At Sr and Mg, a coarser mesh of k-points may change the gradient by up to a quarter, or by 0.04 × 10²¹ V/m² where it is small.", "Where the asymmetry is near 1, Vzz's sign and axis say little."]}, "run_times": {"this_property": ["r²SCAN single point with electric field gradients (5 atoms, 4,000 k-points): 84 s on 4 vCPUs (Intel Xeon).", "r²SCAN single point with electric field gradients on a coarser k-mesh as a check (5 atoms, 1,728 k-points): 19 s on 4 vCPUs (Intel Xeon).", "r²SCAN single point (5 atoms, 864 k-points): 22 s on 4 vCPUs (AMD EPYC).", "Together these used 8.3 vCPU-minutes."]}}